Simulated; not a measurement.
{"title": "Diffusion of Zn through ordered TiTaN₂, by N vacancies", "series": ["Guests in ordered TiTaN₂, on the N site", "Zn in conducting nitrides, on a non-metal's site"], "method": "Plane-wave PAW DFT in our DFT code, in a neutral periodic cell of the ideal crystal, of fixed size, at 0 K, with no zero-point energy or spin–orbit coupling. The learned potential PET-OMat-S 1.0 proposed starting structures, and gives none of the values. r²SCAN relaxed them with quicker settings: a 2×2×2 k-mesh, a smearing of 0.2 eV, coarser grids, larger cores for a host's late metals, and plane waves that fade out around 390 eV. r²SCAN's energies are single points at those structures, on a 6×6×6 mesh (interpolated from a coarser one) with that cutoff at 510 eV and a search for lower electronic and magnetic states, and are extrapolated from a smearing of 0.1 eV to none. PBEsol, RPBE and optB86b-vdW gave single points on the coarse mesh, with spin only where r²SCAN has moments and with those structures stretched to each one's own lattice, and take r²SCAN's correction for the mesh. Tantalum has 13 valence electrons.", "search": "The potential found 21 forms and tried 98 paths between them. r²SCAN then made 22 relaxations, screened the saddles that could matter by single points, and made 27 climbing-image elastic bands, from bent starts. No saddle's vibrations were calculated. The search allows one vacancy, within 5.5 Å of the guest, and at most one host atom on a wrong site, so it leaves out clusters of vacancies. This is diffusion through the perfect lattice, while in a real film grain boundaries are often much faster.", "definitions": "The migration barrier is the highest saddle of the lowest path found on which the guest can travel without end, over the defect's lowest form. The pair has to travel as a whole, so the vacancy must also get round the guest, or leave it and come back. A binding energy is positive where the two attract. The activation energies are the highest saddle over the lone guest on its site, with and without the cost of making the vacancy, and hold at low temperature while few guests are paired. But where a vacancy costs less than the binding energy, most guests on these sites are paired in equilibrium, so the one with equilibrium vacancies counts from the pair, and equals the migration barrier. Clusters aren't allowed for. A guest that prefers another sort of site has to pay that difference too. A removed host atom joins its own pure element (hexagonal close-packed Ti; body-centred cubic Ta; N₂ gas), so energies for different sites aren't for one equilibrium. A relaxation volume is by how much the defect would swell the crystal at a fixed shape (which the bulk modulus also assumes), and directions are on the conventional cell's three axes.", "known_errors": "Against measurements, the main method's activation energies with equilibrium vacancies, taken at a pure element's chemical potential or midway between the two and not at these records' narrower limits, were 51% off on average (2.25 eV, and at worst 101% too high, for Mo in MoSi₂) for 10 cases in TiC, ZrC, NbC, NiAl, MoSi₂, TiSi₂, CoSi₂ and TiN, and 9 were too high. That misses our mark for the values. The other functionals erred alike. The cell's size and the search's limits explain a part. The rest, which wasn't tested, is probably that real samples are off stoichiometry, and diffuse by clusters of defects or along boundaries. So diffusion in a real film may be many decades faster. The barrier wasn't checked apart from the other terms. In tests, a final mesh 1.6 times as dense moved 9 barriers by 0.01 eV on average (0.4% of their size, and 0.03 eV at most), and 21 vacancies' formation energies by 0.03 eV on average (1.4% of their size, and 0.13 eV at most). Cells of twice the size moved 14 barriers by 0.09 eV on average (3.0% of their size, and 0.39 eV at most), and 12 vacancies' formation energies by 0.07 eV on average (2.3% of their size, and 0.29 eV at most). VASP in our DFT code's place moved 7 barriers by 0.01 eV on average (0.3% of their size, and 0.02 eV at most), and 4 vacancies' formation energies by 0.01 eV on average (0.3% of their size, and 0.02 eV at most). The search can miss a lower path or form. Of 53 routes that a test searched again, twice as hard and with other potentials, 4 ended with a saddle or a resting form over 0.1 eV lower, and 2 with one that much higher, by up to 23% of the barrier. Binding energies are less sure in proportion. The denser mesh moved 7 of them by 0.03 eV on average (9% of their size, and 0.06 eV at most), and the larger cells moved 10 by 0.04 eV (10%, and 0.14 eV at most).", "host": {"name": "ordered TiTaN₂", "structure": "rock salt with its two metals in the γ-LiFeO₂ order, as a model of the random alloy", "space_group": "I4_1/amd (141)", "r²SCAN lattice constants, Å": [4.319, 4.319, 8.647], "r²SCAN bulk modulus, GPa": 322, "supercell": "128 sites, at least 12.22 Å from their images", "formation energy, eV per atom": {"r²SCAN": -1.5, "PBEsol": -1.53, "RPBE": -1.12, "optB86b-vdW": -1.53}, "r²SCAN mean Bader charges, e": {"Ti": 1.74, "Ta": 2.06, "N": -1.9}}, "values": {"migration barrier, eV": {"r²SCAN": 2.66, "PBEsol": 2.74, "RPBE": 2.48, "optB86b-vdW": 2.74}, "vacancy's formation energy, eV": {"against pure N": {"r²SCAN": 1.84, "PBEsol": 2.62, "RPBE": 1.51, "optB86b-vdW": 2.46}}, "activation energy with equilibrium vacancies, eV": {"against pure N": {"r²SCAN": 4.18, "PBEsol": 4.58, "RPBE": 3.47, "optB86b-vdW": 4.54}}, "binding energy of the lowest pair, eV": {"r²SCAN": 0.32, "PBEsol": 0.79, "RPBE": 0.51, "optB86b-vdW": 0.66}, "activation energy at a fixed concentration of vacancies, eV": {"r²SCAN": 2.34, "PBEsol": 1.96, "RPBE": 1.97, "optB86b-vdW": 2.09}, "r²SCAN binding energy of a pair 5.29 Å apart, partly with the quicker settings, eV": -0.03, "the path's highest hop that moves the guest": {"in which": "the guest moves 2.47 Å", "its top over the lowest pair, eV": {"r²SCAN": 1.78, "PBEsol": 1.71, "RPBE": 1.67, "optB86b-vdW": 1.74}}, "directions": "That barrier is for travel along [0 1 0] or any equivalent. A vacancy that goes further than 5.5 Å from the guest wasn't tried, and might open more directions at that barrier.", "migration barrier in all three dimensions (an upper bound), eV": {"r²SCAN": 2.74, "PBEsol": 2.75, "RPBE": 2.49, "optB86b-vdW": 2.77}, "agreement": "r²SCAN, PBEsol, RPBE and optB86b-vdW put the migration barrier from 2.48 to 2.74 eV, a spread of 10% of r²SCAN's value."}, "rates": {"about": "Each is log₁₀ of a rate in s⁻¹, as ν exp(−E/kT) with that functional's energy. ν is 15 THz, the frequency in a sine-shaped well of the limiting hop's r²SCAN height, length and mass. That leaves out the entropy and the number of equivalent hops, which can add two or more decades, and an error of 0.1 eV is 0.75 decades at 400 °C.", "one pair's passages over the highest saddle": {"100 °C": {"r²SCAN": -22.8, "PBEsol": -23.9, "RPBE": -20.3, "optB86b-vdW": -23.9}, "400 °C": {"r²SCAN": -6.8, "PBEsol": -7.4, "RPBE": -5.4, "optB86b-vdW": -7.4}, "800 °C": {"r²SCAN": 0.7, "PBEsol": 0.3, "RPBE": 1.5, "optB86b-vdW": 0.3}}}, "the lowest form, in r²SCAN": {"form": "The guest is on a site of N, 0.11 Å from its centre. Empty site: N (4.2 Å from the guest).", "guest's nearest atoms' distances, Å": {"Ti": [2.29, 2.33, 2.33], "Ta": [2.37, 2.37, 2.4], "N": [2.96, 2.96, 2.97]}, "guest's Bader charge, e": -1.11, "guest's Bader volume, Å³": 14.6, "guest's moment, μB": 0.0, "relaxation volume, Å³": 9.0, "atoms around the guest (x y z from it, Å)": "Ti -0.13 0.00 2.29; Ti -0.05 -2.33 -0.16; Ti -0.05 2.33 -0.16; Ta 2.36 0.00 -0.12; Ta -2.37 0.00 -0.17; Ta -0.03 0.01 -2.40; N -0.04 2.16 2.03; N -0.05 -2.16 2.03; N 2.09 0.00 2.12; N 2.11 -2.20 -0.13; N 2.11 2.20 -0.13; N -2.27 0.01 2.07; N -2.26 -2.15 -0.09; N -2.26 2.15 -0.10; N -0.08 -2.18 -2.25; N -0.09 2.19 -2.24; N 2.13 0.00 -2.31; N -2.24 0.00 -2.30"}, "the highest saddle, in r²SCAN": {"on a hop in which": "an atom of N moves 1.77 Å", "that atom's nearest atoms' distances, Å": {"Zn": [1.86], "Ti": [1.9, 1.98], "Ta": [2.0]}, "guest's nearest atoms' distances, Å": {"N": [1.86], "Ti": [2.35, 2.39], "Ta": [2.36, 2.39, 2.41]}, "guest's Bader charge, e": -0.65, "guest's Bader volume, Å³": 13.1, "guest's moment, μB": 0.0, "relaxation volume, Å³": 14.1, "atoms around the guest (x y z from it, Å)": "N -0.60 -1.35 1.13; Ti -0.17 2.34 -0.10; Ta 2.34 0.13 -0.25; Ti -0.15 0.12 2.38; Ta -2.39 -0.07 -0.02; Ta -0.14 0.12 -2.41; Ti -0.03 -2.44 -0.32; N 2.05 0.01 2.03; N 2.08 -2.10 -0.13; N 2.07 2.24 -0.10; N -0.06 2.21 2.10; N 2.05 0.03 -2.35; N -2.29 2.12 -0.14; N -0.07 2.24 -2.20; N -0.07 -2.14 -2.34; N -2.35 0.13 2.18; N -2.26 0.01 -2.28"}, "path": {"about": "Energies here are r²SCAN's with the quicker settings, over form A, which is the lowest with the final ones. These hops can be repeated without end, and each round advances the guest by 2.16 Å along [0 1 0] on average.", "forms": {"A": {"energy, eV": 0.0, "form": "The guest is on a site of N, 0.11 Å from its centre. Empty site: N (4.2 Å from the guest)."}, "B": {"energy, eV": 0.26, "form": "The guest is on a site of N, 0.27 Å from its centre. Empty site: N (2.7 Å from the guest)."}, "C": {"energy, eV": 2.42, "form": "The guest is on a site of N, 0.13 Å from its centre. Empty or shared sites: N (3.0 Å from the guest), N (3.1 Å from the guest). An atom of N lies off the sites, 1.83 Å from the guest."}, "D": {"energy, eV": 0.45, "form": "The guest is on a site of N, 0.24 Å from its centre. Empty site: N (2.8 Å from the guest)."}}, "hops": [{"from": "B", "to": "C", "in which": "an atom of N moves 1.89 Å", "top, eV": 2.67}, {"from": "C", "to": "D", "in which": "an atom of N moves 1.76 Å", "top, eV": 2.57}, {"from": "D", "to": "C", "in which": "an atom of N moves 1.76 Å", "top, eV": 2.57}, {"from": "C", "to": "B", "in which": "an atom of N moves 1.89 Å", "top, eV": 2.67}, {"from": "B", "to": "B", "in which": "the guest moves 2.47 Å", "top, eV": 1.78}]}, "run_times": ["r²SCAN relaxation of the perfect supercell, in our DFT code (128 atoms): 82 s on 16 vCPUs (AMD EPYC).", "r²SCAN single points at the full cutoff, on the fine mesh with a search for lower electronic states, and on the coarse mesh, in our DFT code, 2 runs (127 to 128 atoms): 733 to 827 s each on 32 vCPUs (AMD EPYC).", "single points in PBEsol, RPBE, optB86b-vdW, in our DFT code, 2 runs (127 to 128 atoms): 118 to 195 s each on 8 vCPUs (AMD EPYC).", "relaxations of a reference crystal or molecule in each functional, in our DFT code, 10 runs (1 to 8 atoms): 5 to 110 s each on 8 vCPUs (AMD EPYC).", "a search for forms and paths with the learned potential PET-OMat-S 1.0, which only proposes structures (127 atoms): 1,227 s on 8 vCPUs (AMD EPYC).", "a stretch of the search for the lowest path, which is many r²SCAN relaxations and elastic bands, in our DFT code (127 atoms): 789 s on one H100.", "r²SCAN single points at the full cutoff, on the fine mesh with a search for lower electronic states, and on the coarse mesh, in our DFT code, 8 runs (127 to 128 atoms): 44 to 55 s each on one H100.", "single points in PBEsol, RPBE, optB86b-vdW, in our DFT code, 2 runs (127 to 128 atoms): 11 to 44 s each on one H100.", "a search for single sites' forms with the learned potential PET-OMat-S 1.0, which only proposes structures, 2 runs (127 to 128 atoms): 185 to 426 s each on 4 vCPUs (AMD EPYC).", "r²SCAN relaxations of one site, in our DFT code, 2 runs (127 to 128 atoms): 226 to 265 s each on 8 vCPUs (AMD EPYC, AMD EPYC 9755)."]}